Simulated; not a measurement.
{"fragment": "CH3C(CH2)N", "formula": "C3H5N", "face": "Co(0001)", "about": "Part of a network of reactions for the thermal atomic layer deposition of Co on itself. The slab was cut from the crystal at rev-vdW-DF2's lattice (a = 2.478, c = 4.003 Å), and is 6.0 Å thick, with its lowest 50% of atoms held. It's a magnet in rev-vdW-DF2, with up to 1.7 μB on an atom, and the learned potentials that proposed its structures take no spin. In rev-vdW-DF2's tests of this slab with Cl, CO and an adatom, a finer k-mesh than the energies' moved an energy of adsorption by up to 0.02 eV (1.2%), a wider cell (where the site was the same) by 0.01 eV (0.7%), and more held layers by 0.02 eV (0.9%), where the percentages are of those energies' mean size. r²SCAN+rVV10 makes the clean slab a stronger magnet than rev-vdW-DF2 does (1.80 μB an atom against 1.67), and can stand apart on it: counted from CH₄ and H₂, it puts a C atom 0.67 eV higher, against at most 0.13 on the pure metals without spin.", "method": "Plane-wave PAW DFT. rev-vdW-DF2 made the structures and vibrations, from starts that learned potentials proposed, and r²SCAN+rVV10, optB88-vdW and RPBE are single points on those structures. optB88-vdW is close kin to rev-vdW-DF2, so their agreement shows little, and RPBE has no dispersion, so it binds large fragments too weakly. A star marks what is adsorbed. Each fragment is alone in its cell on a clean face, where a film that grows is crowded and rough. Energies are electronic, with no zero-point energy unless they say so. The slab is Co64, with its lowest 32 atoms held, in a cell of 0.85 nm² by 22.5 Å, with a dipole correction. Its k-mesh is 2×2 shifted for structures and 3×3 shifted for energies, which are extrapolated from a Gaussian smearing of 0.2 eV. Each energy had a search for lower electronic states. rev-vdW-DF2's also tested for a magnet, and the other methods have spin only where it found one. Free molecules and solids were relaxed in rev-vdW-DF2 too, in cells and meshes of their own, and each method has one cutoff for them and the slab. Atoms count as bonded within 1.22 times the sum of their covalent radii plus 0.1 Å, and hollows of different stacking aren't told apart. Wavenumbers are with the slab held still, so by the reduced mass the stretch of a bond to one of its atoms is too low, by up to about half where that atom is much the lighter.", "search": "The learned potential PET-MAD relaxed 112 starts, which were made by docking it at random sites. It then tried 64 changes to the lowest. Another learned potential relaxed 144 more starts. DFT relaxed 4 of the proposed structures.", "known_errors": ["Against 9 binding energies of H, O and small molecules on Ru, Rh and Ir, derived from measurements, the mean absolute error was 0.33 eV (29% of the mean size) in rev-vdW-DF2, 0.49 (43%) in r²SCAN+rVV10, 0.33 (29%) in optB88-vdW and 0.29 (25%) in RPBE. In rev-vdW-DF2, all of them were too strong. RPBE's error is mostly that of NH₃ and two alkanes, which it binds too weakly or not at all. In rev-vdW-DF2, 7 differences between them of over 0.2 eV (0.61 on average) were 25% off, and 100% had the right sign. So rev-vdW-DF2 missed our pass mark (0.2 eV and 25%, with differences under 50% off and 85% right in sign). Trends between faces are barely tested. No measured case had a halogen, a precursor or a large ligand, or was on Mo or a compound.", "A random 75 early fragments were searched again, about three times as hard and from another seed. In rev-vdW-DF2 that found a state over 0.1 eV lower (3% of a mean formation energy) in 6 of them, by at most 0.8 eV. The larger ones among them had had about 50 to 65 starts on PET-MAD, where later ones have 112."], "first_starts_that_became_something_else_on_PET-MAD": {"cyclo[C(CH3)CH2N]*": 2, "CH3CNCH2*": 1}, "formation_energy_eV": {"reaction": "3 CH4(g) + NH3(g) → CH3C(CH2)N* + 5 H2(g)", "rev-vdW-DF2": 2.17, "r²SCAN+rVV10": 2.42, "optB88-vdW": 2.23, "RPBE": 3.85, "range": "1.68 eV, 63% of their mean size (0.25 eV without RPBE)", "signs": "agree"}, "in_rev-vdW-DF2": {"bonded": "C to 2 Co; C to 1 Co; N to 3 Co", "bonds_to_the_slab_Å": {"C1–Co(s)": [2.15, 2.19], "C4–Co(s)": [2.01], "N9–Co(s)": [1.88, 1.88, 2.0]}, "own_bonds_Å": {"C1–H2": 1.14, "C1–H3": 1.1, "C1–C4": 1.47, "C4–C5": 1.5, "C5–H6": 1.1, "C5–H7": 1.1, "C5–H8": 1.1, "C4–N9": 1.36}, "bader_charge_e": -0.84, "bader_charges_e": {"C1": -0.29, "H2": 0.03, "H3": 0.04, "C4": 0.38, "C5": 0.03, "H6": 0.02, "H7": 0.03, "H8": 0.02, "N9": -1.1}, "work_function_eV": {"clean": 5.21, "with_it": 4.37}, "d_band_centre_of_the_bonded_atoms_when_clean_eV": -1.39, "moment_of_the_cell_μB": {"clean": 106.89, "with_it": 105.5}, "largest_move_of_a_slab_atom_Å": 0.11, "wavenumbers_cm-1": "118 140 170 198 273 304 343 469 494 573 684 825 942 985 1002 1053 1208 1282 1347 1352 1416 1424 2565 2925 2977 2990 3023", "poses_and_their_eV_above_it_on_the_structures_mesh": [["C to 2 Co; C to 1 Co; N to 3 Co", 0.0], ["C to 2 Co; C to 1 Co; N to 3 Co", 0.05]], "structure_Å": "C1 0.00 0.00 1.77; H2 -0.01 1.13 1.89; H3 -0.82 -0.45 2.35; C4 1.32 -0.58 2.03; C5 1.57 -1.61 3.09; H6 0.69 -2.26 3.20; H7 2.45 -2.21 2.85; H8 1.74 -1.10 4.06; N9 2.34 -0.06 1.28; Co(s) -0.25 1.31 0.03; Co(s) 0.97 -0.89 0.08; Co(s) 2.29 1.35 0.04; Co(s) 3.55 -0.88 0.09"}, "run_times": ["a search for a fragment's poses with the learned potential PET-MAD (73 atoms): 380 s on 16 vCPUs (AMD EPYC).", "relaxations with a learned potential, and not DFT (73 atoms): 19 s on one shared H100.", "rev-vdW-DF2 relaxation of a slab, 5 runs (64 to 73 atoms): 82 to 774 s each on 16 vCPUs (AMD EPYC, Intel Xeon).", "rev-vdW-DF2 single point on a slab, with a search for lower electronic states, 3 runs (64 to 73 atoms): 138 to 365 s each on 16 vCPUs (Intel Xeon).", "r²SCAN+rVV10 single point on a slab, with a search for lower electronic states, 2 runs (64 to 73 atoms): 241 to 451 s each on 16 vCPUs (AMD EPYC).", "optB88-vdW single point on a slab, with a search for lower electronic states, 2 runs (64 to 73 atoms): 231 to 277 s each on 16 vCPUs (AMD EPYC, Intel Xeon).", "RPBE single point on a slab, with a search for lower electronic states, 2 runs (64 to 73 atoms): 124 to 365 s each on 16 vCPUs (AMD EPYC, Intel Xeon).", "rev-vdW-DF2 force constants of an adsorbate by finite differences in the DFT code, 2 runs (73 atoms): 438 to 828 s each on 16 vCPUs (AMD EPYC)."]}